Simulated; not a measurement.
{"series": "The ions of TiMeX2, in the gas", "what_changes": "the ligand X", "about": "These values are gathered from the members' own records, and the series may have further members that aren't given here. A pair of members is compared in the methods that have both. The methods disagree on it if two put it in opposite orders, each by more than any stated margin, and it's otherwise too close to tell if one is within that margin. Signs are counted likewise. A percentage is null where the mean size is within the margin. Agreement between methods doesn't show that they're right.", "quantities": [{"quantity": "the vertical ionisation energy, in eV", "methods_and_checks": ["Single points in PySCF, in a triple-zeta basis with diffuse functions (quadruple zeta for CCSD(T)), on ωB97X-D3(BJ) structures, with a shared spin–orbit shift and, unless the value is vertical, zero-point energy. A member may never have been made. The check that follows covers only the members that are marked as within it. On 24 measured vertical ionisation energies of transition metals' compounds (d⁰ and d¹⁰ halides and oxides, metallocenes and two carbonyls), ωB97M-V is off by a mean of 0.22 eV (2.3%), which passes the limit of 5% that was set beforehand, as do its trends."], "members": [{"member": "TiCp2Me (X = Cp)", "ωB97M-V": 6.41, "PBE0-D3(BJ)": 6.29, "r²SCAN-D4": 6.18, "B2GP-PLYP-D3(BJ)": 5.99}, {"member": "TiMeF2 (X = F)", "ωB97M-V": 8.87, "PBE0-D3(BJ)": 8.78, "r²SCAN-D4": 8.49, "B2GP-PLYP-D3(BJ)": 8.78, "CCSD(T)": 8.8}, {"member": "TiMeCl2 (X = Cl)", "ωB97M-V": 8.79, "PBE0-D3(BJ)": 8.63, "r²SCAN-D4": 8.34, "B2GP-PLYP-D3(BJ)": 8.53, "CCSD(T)": 8.6}], "agreement": {"margin": 0.05, "all methods": {"on_each_member's_sign": {"agree": 3, "disagree": 0}, "on_each_pair's_order": {"agree": 3, "disagree": 0}}, "PBE0-D3(BJ) against ωB97M-V": {"on_each_member's_sign": {"agree": 3, "disagree": 0}, "on_each_pair's_order": {"agree": 3, "disagree": 0}, "mean_difference": -0.123, "mean_absolute_difference_as_percent_of_the_mean_size": 1.5, "mean_absolute_difference_in_changes_between_members_as_percent_of_their_mean_size": 2.8}, "r²SCAN-D4 against ωB97M-V": {"on_each_member's_sign": {"agree": 3, "disagree": 0}, "on_each_pair's_order": {"agree": 3, "disagree": 0}, "mean_difference": -0.353, "mean_absolute_difference_as_percent_of_the_mean_size": 4.4, "mean_absolute_difference_in_changes_between_members_as_percent_of_their_mean_size": 8.9}, "B2GP-PLYP-D3(BJ) against ωB97M-V": {"on_each_member's_sign": {"agree": 3, "disagree": 0}, "on_each_pair's_order": {"agree": 3, "disagree": 0}, "mean_difference": -0.257, "mean_absolute_difference_as_percent_of_the_mean_size": 3.2, "mean_absolute_difference_in_changes_between_members_as_percent_of_their_mean_size": 13.4}, "CCSD(T) against ωB97M-V": {"on_each_member's_sign": {"agree": 2, "disagree": 0}, "on_each_pair's_order": {"agree": 1, "disagree": 0}, "mean_difference": -0.13, "mean_absolute_difference_as_percent_of_the_mean_size": 1.5, "mean_absolute_difference_in_changes_between_members_as_percent_of_their_mean_size": 150.0}}}, {"quantity": "the adiabatic ionisation energy, in eV", "methods_and_checks": ["Single points in PySCF, in a triple-zeta basis with diffuse functions (quadruple zeta for CCSD(T)), on ωB97X-D3(BJ) structures, with a shared spin–orbit shift and, unless the value is vertical, zero-point energy. A member may never have been made. Each ion has the lowest form that any start reached. Other isomers weren't searched for, and may lie lower. The check that follows covers only the members that are marked as within it. On 23 measured adiabatic ionisation energies of transition metals' compounds (small oxides, carbonyls, Cp compounds and three monofluorides), ωB97M-V is off by a mean of 0.22 eV (2.9%), which passes the limit of 5% that was set beforehand, as do its trends."], "members": [{"member": "TiCp2Me (X = Cp)", "ωB97M-V": 6.38, "PBE0-D3(BJ)": 6.26, "r²SCAN-D4": 6.17, "B2GP-PLYP-D3(BJ)": 5.96}, {"member": "TiMeF2 (X = F)", "ωB97M-V": 8.43, "PBE0-D3(BJ)": 8.33, "r²SCAN-D4": 8.06, "B2GP-PLYP-D3(BJ)": 8.36, "CCSD(T)": 8.36}, {"member": "TiMeCl2 (X = Cl)", "ωB97M-V": 8.41, "PBE0-D3(BJ)": 8.25, "r²SCAN-D4": 7.99, "B2GP-PLYP-D3(BJ)": 8.15, "CCSD(T)": 8.18}], "agreement": {"margin": 0.05, "all methods": {"on_each_member's_sign": {"agree": 3, "disagree": 0}, "on_each_pair's_order": {"agree": 2, "disagree": 0, "too_close_to_tell": 1}}, "PBE0-D3(BJ) against ωB97M-V": {"on_each_member's_sign": {"agree": 3, "disagree": 0}, "on_each_pair's_order": {"agree": 2, "disagree": 0, "too_close_to_tell": 1}, "mean_difference": -0.127, "mean_absolute_difference_as_percent_of_the_mean_size": 1.6, "mean_absolute_difference_in_changes_between_members_as_percent_of_their_mean_size": 2.9}, "r²SCAN-D4 against ωB97M-V": {"on_each_member's_sign": {"agree": 3, "disagree": 0}, "on_each_pair's_order": {"agree": 2, "disagree": 0, "too_close_to_tell": 1}, "mean_difference": -0.333, "mean_absolute_difference_as_percent_of_the_mean_size": 4.3, "mean_absolute_difference_in_changes_between_members_as_percent_of_their_mean_size": 10.2}, "B2GP-PLYP-D3(BJ) against ωB97M-V": {"on_each_member's_sign": {"agree": 3, "disagree": 0}, "on_each_pair's_order": {"agree": 2, "disagree": 0, "too_close_to_tell": 1}, "mean_difference": -0.25, "mean_absolute_difference_as_percent_of_the_mean_size": 3.2, "mean_absolute_difference_in_changes_between_members_as_percent_of_their_mean_size": 17.1}, "CCSD(T) against ωB97M-V": {"on_each_member's_sign": {"agree": 2, "disagree": 0}, "on_each_pair's_order": {"agree": 0, "disagree": 0, "too_close_to_tell": 1}, "mean_difference": -0.15, "mean_absolute_difference_as_percent_of_the_mean_size": 1.8, "mean_absolute_difference_in_changes_between_members_as_percent_of_their_mean_size": null}}}, {"quantity": "the adiabatic electron affinity, in eV", "methods_and_checks": ["Single points in PySCF, in a triple-zeta basis with diffuse functions (quadruple zeta for CCSD(T)), on ωB97X-D3(BJ) structures, with a shared spin–orbit shift and, unless the value is vertical, zero-point energy. A member may never have been made. Each ion has the lowest form that any start reached. Other isomers weren't searched for, and may lie lower. The check that follows covers only the members that are marked as within it. On 36 measured adiabatic electron affinities of transition metals' compounds (mostly oxides and carbonyls, with only two halides), ωB97M-V is off by a mean of 0.20 eV (9.8%), which passes the limit of 12% that was set beforehand, as do its trends."], "members": [{"member": "TiCp2Me (X = Cp)", "ωB97M-V": 0.37, "PBE0-D3(BJ)": 0.36, "r²SCAN-D4": 0.39, "B2GP-PLYP-D3(BJ)": 0.2}, {"member": "TiMeF2 (X = F)", "note": "The singlet of TiMeF2⁻ lies too close to its triplet to be sure of its spin.", "ωB97M-V": 0.85, "PBE0-D3(BJ)": 0.85, "r²SCAN-D4": 0.73, "B2GP-PLYP-D3(BJ)": 0.8, "CCSD(T)": 0.8}, {"member": "TiMeCl2 (X = Cl)", "ωB97M-V": 1.61, "PBE0-D3(BJ)": 1.51, "r²SCAN-D4": 1.38, "B2GP-PLYP-D3(BJ)": 1.47, "CCSD(T)": 1.45}], "agreement": {"margin": 0.05, "all methods": {"on_each_member's_sign": {"agree": 3, "disagree": 0}, "on_each_pair's_order": {"agree": 3, "disagree": 0}}, "PBE0-D3(BJ) against ωB97M-V": {"on_each_member's_sign": {"agree": 3, "disagree": 0}, "on_each_pair's_order": {"agree": 3, "disagree": 0}, "mean_difference": -0.0367, "mean_absolute_difference_as_percent_of_the_mean_size": 3.9, "mean_absolute_difference_in_changes_between_members_as_percent_of_their_mean_size": 8.1}, "r²SCAN-D4 against ωB97M-V": {"on_each_member's_sign": {"agree": 3, "disagree": 0}, "on_each_pair's_order": {"agree": 3, "disagree": 0}, "mean_difference": -0.11, "mean_absolute_difference_as_percent_of_the_mean_size": 13.1, "mean_absolute_difference_in_changes_between_members_as_percent_of_their_mean_size": 20.2}, "B2GP-PLYP-D3(BJ) against ωB97M-V": {"on_each_member's_sign": {"agree": 3, "disagree": 0}, "on_each_pair's_order": {"agree": 3, "disagree": 0}, "mean_difference": -0.12, "mean_absolute_difference_as_percent_of_the_mean_size": 12.7, "mean_absolute_difference_in_changes_between_members_as_percent_of_their_mean_size": 9.7}, "CCSD(T) against ωB97M-V": {"on_each_member's_sign": {"agree": 2, "disagree": 0}, "on_each_pair's_order": {"agree": 1, "disagree": 0}, "mean_difference": -0.105, "mean_absolute_difference_as_percent_of_the_mean_size": 8.5, "mean_absolute_difference_in_changes_between_members_as_percent_of_their_mean_size": 14.5}}}, {"quantity": "the peak of the total cross section for ionisation by electrons, in Å²", "methods_and_checks": ["The binary-encounter-Bethe (BEB) model, on PySCF's Hartree–Fock orbitals with its threshold moved to DFT's ionisation energy, or on G₀W₀'s levels from ωB97X-D3(BJ). Both have core potentials beyond Ne. On 1 measured peak cross section of a transition metal's compound, BEB on Hartree–Fock's levels is off by 0.30 Å² (2.0%), but that is too few to judge."], "members": [{"member": "TiCp2Me (X = Cp)", "BEB on Hartree–Fock's levels": 28.4, "BEB on G₀W₀'s levels": 32.3}, {"member": "TiMeF2 (X = F)", "BEB on Hartree–Fock's levels": 7.97, "BEB on G₀W₀'s levels": 9.13}, {"member": "TiMeCl2 (X = Cl)", "BEB on Hartree–Fock's levels": 12.4, "BEB on G₀W₀'s levels": 13.8}], "agreement": {"BEB on G₀W₀'s levels against BEB on Hartree–Fock's levels": {"on_each_member's_sign": {"agree": 3, "disagree": 0}, "on_each_pair's_order": {"agree": 3, "disagree": 0}, "mean_difference": 2.15, "mean_absolute_difference_as_percent_of_the_mean_size": 13.2, "mean_absolute_difference_in_changes_between_members_as_percent_of_their_mean_size": 13.4}}}, {"quantity": "the mean static electronic polarisability, in Å³", "methods_and_checks": ["ωB97M-V without its VV10 term, in PySCF, with all electrons in x2c-TZVPPall and diffuse functions. The polarisability is the electronic part alone, from the dipole in small static fields. The check that follows covers only the members that are marked as within it. On 16 measured polarisabilities (of hydrides, halides, three metallocenes and OsO4), ωB97M-V is off by a mean of 0.31 Å³ (3.6%), which passes the limit of 6% that was set beforehand, as do its trends."], "members": [{"member": "TiCp2Me (X = Cp)", "ωB97M-V": 21.9}, {"member": "TiMeF2 (X = F)", "ωB97M-V": 7.22}, {"member": "TiMeCl2 (X = Cl)", "ωB97M-V": 11.7}]}]}